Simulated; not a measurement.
{"material": "amorphous Sb₂₁Ge₁₃Te₅₈.₁S₇.₉", "family": "chalcogenide glasses", "design": {"Ge": 13, "As": 0, "Sb": 21, "Si": 0, "Ga": 0, "chalcogens": {"Te": 88, "S": 12}}, "nominal_atomic_percent": {"Sb": 21, "Ge": 13, "Te": 58.08, "S": 7.92}, "method": "A learned potential (a NEP fitted to r²SCAN-D3) cooled 16 melts of about 400 atoms from 1400 K at 0.5 K/ps in LAMMPS. The melts were cooled under 0.1 GPa, which was then released. The densities and neighbours are the potential's, at 300 K, over the 16 that stayed amorphous. The mean coordination counts an atom's neighbours, which lie within 1.18 times the sum of the covalent radii. The neighbours are counted in the same way. The rest are means over small cells, which the potential quenched faster. r²SCAN-D3 in the DFT code relaxed the atoms without spin, in a cell whose volume the potential had set, and HSE06 was run on the result. A gap lies between a cell's highest filled and lowest empty levels at Γ. The gap without tail states leaves about four orbitals per hundred atoms out of each band. The formation energy is from the elements' crystals, with no correction. The quench is many orders of magnitude faster than any real melt's, and the glass has no hydrogen or pores, so a deposited film may be denser or lighter. This composition may crystallise or unmix when it is really melted. In tests r²SCAN-D3 lowered the potential's resting cells by 20 to 75 meV/atom, so the potential's structures are approximate.", "check_against_measurements": {"summary": "This method's density was compared with 44 bulk chalcogenide glasses. It was 5% low on average and 12% low at worst, and a change between any two was off by 4.4% (root mean square). Between like glasses of one series it did no better than keeping the volume of an atom constant. The error follows the composition, for a reason that is unchecked. Ge–As–Se glasses with at most 25% Ge and at least 60% Se were 6 to 10% too light and GeS₂ 12%, while selenides with 33 to 40% Ge were within 2%, glasses with Ga within about 3%, and tellurides 0 to 5% too light. The number density is the same quantity over the known mean mass, so it has the same errors. No deposited film was compared, and nor was any gap, formation energy or coordination number.", "properties": {"density": {"bar": "met", "least_change_taken_as_resolved": "13%"}, "number density": {"bar": "met", "least_change_taken_as_resolved": "13%"}}}, "density_g_per_cm3": {"mean": 5.514, "standard_error": 0.009}, "atoms_per_nm3": {"mean": 29.74, "standard_error": 0.046}, "mean_coordination": {"mean": 2.867, "standard_error": 0.013}, "formation_energy_ev_per_atom": {"mean": -0.015, "standard_error": 0.004}, "r2scan_gap_ev": {"mean": 0.693, "standard_error": 0.05}, "r2scan_gap_without_tail_states_ev": {"mean": 1.022, "standard_error": 0.025}, "hse06_gap_ev": {"mean": 0.975, "standard_error": 0.054}, "hse06_gap_without_tail_states_ev": {"mean": 1.34, "standard_error": 0.029}, "each_glass_density_g_per_cm3": [5.512, 5.493, 5.549, 5.472, 5.442, 5.541, 5.549, 5.533, 5.525, 5.542, 5.497, 5.559, 5.551, 5.46, 5.52, 5.484], "neighbours": {"Ge": {"Ge": {"number": 0.087, "distance_angstrom": 2.554}, "Sb": {"number": 0.047, "distance_angstrom": 2.807}, "S": {"number": 0.599, "distance_angstrom": 2.287}, "Te": {"number": 3.109, "distance_angstrom": 2.7}}, "Sb": {"Ge": {"number": 0.029, "distance_angstrom": 2.807}, "Sb": {"number": 0.018, "distance_angstrom": 3.078}, "S": {"number": 0.413, "distance_angstrom": 2.533}, "Te": {"number": 3.272, "distance_angstrom": 2.978}}, "S": {"Ge": {"number": 0.982, "distance_angstrom": 2.287}, "Sb": {"number": 1.095, "distance_angstrom": 2.533}, "Te": {"number": 0.004, "distance_angstrom": 2.684}}, "Te": {"Ge": {"number": 0.696, "distance_angstrom": 2.7}, "Sb": {"number": 1.183, "distance_angstrom": 2.978}, "S": {"number": 0.001, "distance_angstrom": 2.684}, "Te": {"number": 0.564, "distance_angstrom": 2.929}}}, "small_cells": {"asked": 6, "relaxed": 6, "with_hse06": 6, "whose_relaxation_ended_early": 0, "with_crystalline_order": 0}, "run_times": ["a learned potential's quench at 0.5 K/ps in LAMMPS, 4 melts to a run, 4 runs (399 to 401 atoms): 7,040 to 7,238 s each on 4 vCPUs (AMD EPYC).", "a learned potential's quench of 6 small cells in LAMMPS (77 atoms): 198 s on 4 vCPUs (AMD EPYC).", "r²SCAN-D3 relaxation, 6 runs (76 to 77 atoms): 163 to 433 s each on 16 vCPUs (AMD EPYC, Intel Xeon).", "r²SCAN-D3 single point, 6 runs (76 to 77 atoms): 17 to 25 s each on 16 vCPUs (Intel Xeon).", "HSE06 single point, 6 runs (76 to 77 atoms): 29 to 76 s each on 16 vCPUs (AMD EPYC, Intel Xeon)."]}